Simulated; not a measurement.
{"material": "amorphous SiO₂/largely crystalline HfO₂ with an oxide layer of 75% Ca and 25% W", "family": "dipole layers between amorphous silica and largely crystalline hafnia", "design": {"dopant": "W", "codopant": "Ca", "share": 75}, "added_cations_1e14_per_cm2": {"Ca": 5.44, "W": 1.81}, "method": "Learned potentials made this structure. NEP89 quenched the two films, and PET-MAD relaxed them, and then, with every mass set to 25 u, melted the middle of the stack at 5000 K, held it at 3200 K for 4.5 ps, cooled it to 1400 K in 9 ps and then to 100 K, and relaxed it. r²SCAN at 500 eV (PAW, Γ point, dipole correction) then relaxed it for up to 12 steps, towards 0.12 eV/Å. Atoms tagged 0 stayed where the potentials put them, and those tagged 2 moved as one body. The undoped stacks' and crystalline oxides' values were calculated beforehand in the DFT code, with the same PAW files. A threshold shift is the vacuum step of a blank, which is the same stack with a layer of HfO₂, less this stack's.", "check_against_measurements": "This method missed its check: for six elements, differences between mean shifts were 0.32 V off, where 0.25 was allowed and predicting no change gives 0.44. That supports a large change's direction, and not its size. The other quantities are unchecked. No measured shift was compared for Ca. No measured shift was compared for W.", "limits": "There is no silicon channel, gate metal or fixed charge, and the layer was put at the interface by hand. The potentials have no explicit long-range electrostatics. PET-MAD's energies favour large dipoles more than r²SCAN's do, so it probably exaggerates differences between layers. The slab's free faces can set its gap. The melt's height is fixed by an assumed volume for each oxide, which the added thickness mostly repeats.", "note": "This is one small glass. Its step scatters from glass to glass by 0.6 to 1.2 V, depending on the layer, so only the mean of many is a prediction. A state's shares are as the DFT code divides it among the atoms, and another division would give other shares.", "zero_of_the_shifts": "The blank only adds HfO₂ to HfO₂, which should shift nothing, yet its vacuum step lies 0.26 ± 0.05 V from that of the stack with no layer, for an unknown cause. So the zero of these shifts is unsure by about that much, and those from the blank were mostly more negative than the measured ones.", "threshold_shift_of_all_cells_V": {"mean": -0.67, "standard_error": 0.084, "cells": 128, "mean_from_the_stack_with_no_layer": -0.406}, "r2SCAN": {"vacuum_step_hafnia_less_silica_eV": -2.772, "slab_gap_eV": 1.435, "highest_filled_state_shares": {"Si": 0.03, "O": 0.94, "Hf": 0.0, "Ca": 0.03, "W": 0.0}, "lowest_empty_state_shares": {"Si": 0.01, "O": 0.39, "Hf": 0.06, "Ca": 0.0, "W": 0.54}, "threshold_shift_V": 0.919, "largest_force_left_eV_per_angstrom": 0.122, "dopants": {"Ca": {"effective_coordination_number": 4.47, "oxygen_bond_angstrom": 2.343, "share_of_its_oxygens_on_Si": 0.75, "share_of_its_oxygens_on_Hf": 0.25}, "W": {"effective_coordination_number": 4.94, "oxygen_bond_angstrom": 1.863, "share_of_its_oxygens_on_Si": 0.2, "share_of_its_oxygens_on_Hf": 0.7}}, "Si_O_Si_bridges": 40, "oxygens_on_one_Si": 16, "O_O_bonds": 0}, "structure_from_the_learned_potentials": {"cell_angstrom": [10.5, 10.5, 29.0], "elements": "Si Si Si O O O O O Si O O O O O O O O O Si O Si O O O Si O O O O O Si O Si O O Si Si O Si Si Si O O O Si O O O Si O O Si O Si Si O O O O O O O O Si O O O Si Si O Si Si Hf O O Hf Hf O Hf O O O O O O Hf O Hf O Hf Hf O O Hf Hf O O O O Hf O O Hf O O O O Hf Hf Hf O Hf O O O O O Hf O O O O O Hf O Hf Hf O Hf O O O Hf O Hf O O O O O Hf O O O O O Ca O O O Ca O Ca W O O Ca Ca Ca W O O O O", "tags": "10100011001001011011010010101011010110001111011001101101000110010101100012212221222112122222121212221112112111221111212111212122111122222121112111111111111111111111", "positions_angstrom": [[5.365, 9.52, 10.668], [5.356, 6.507, 5.806], [5.531, 1.638, 9.136], [4.18, 5.397, 5.645], [1.628, 4.806, 5.574], [1.114, 8.47, 7.74], [5.016, 2.593, 10.331], [6.518, 4.506, 11.558], [8.049, 5.33, 6.018], [6.78, 2.412, 8.471], [3.816, 9.982, 10.839], [6.089, 2.103, 5.954], [2.906, 4.525, 7.869], [0.273, 2.646, 13.64], [0.042, 10.028, 5.942], [8.565, 3.019, 11.321], [6.2, 9.424, 12.02], [6.75, 5.894, 5.213], [3.291, 5.534, 9.103], [5.331, 0.325, 17.592], [1.043, 8.726, 6.148], [5.458, 8.21, 9.699], [2.514, 9.02, 5.589], [9.442, 9.755, 8.274], [0.627, 1.638, 9.478], [4.476, 9.098, 7.492], [4.156, 7.067, 12.266], [7.927, 3.803, 6.526], [1.514, 10.406, 12.214], [8.487, 1.21, 6.723], [9.646, 4.03, 10.573], [2.121, 1.375, 10.099], [0.017, 8.71, 8.898], [10.432, 4.87, 11.628], [3.513, 2.834, 5.932], [2.783, 0.573, 11.433], [7.585, 3.691, 12.498], [0.571, 7.324, 5.488], [4.574, 1.642, 6.306], [4.758, 7.742, 8.326], [0.278, 1.849, 14.992], [0.309, 3.179, 9.79], [6.102, 0.291, 9.851], [8.025, 6.764, 18.088], [0.358, 5.767, 5.927], [3.384, 1.622, 12.47], [0.752, 9.066, 10.258], [5.62, 6.753, 7.389], [9.351, 6.058, 8.452], [2.454, 5.625, 10.487], [8.872, 4.891, 9.444], [4.083, 9.208, 5.912], [4.798, 5.079, 9.581], [3.164, 5.867, 12.041], [9.804, 0.37, 7.146], [9.65, 7.396, 9.254], [4.896, 7.964, 5.187], [0.142, 5.61, 7.547], [4.504, 1.344, 7.91], [9.389, 9.597, 12.277], [3.986, 4.363, 12.003], [0.369, 1.413, 7.85], [4.37, 0.25, 5.488], [5.124, 4.134, 10.862], [9.456, 5.36, 5.191], [2.029, 5.575, 13.108], [3.315, 7.041, 8.493], [0.144, 10.017, 11.445], [4.877, 9.717, 16.448], [8.207, 6.273, 7.338], [3.06, 4.377, 6.246], [7.349, 2.369, 6.935], [4.786, 5.264, 16.194], [9.846, 5.13, 23.757], [6.35, 7.937, 23.812], [8.177, 10.423, 19.737], [1.1, 9.088, 23.381], [9.848, 10.38, 23.758], [8.097, 3.838, 23.386], [0.408, 0.228, 15.013], [1.098, 7.618, 21.991], [1.097, 5.094, 21.799], [2.847, 5.131, 23.752], [9.674, 9.044, 19.53], [1.756, 2.175, 15.825], [2.848, 1.255, 22.282], [3.517, 3.95, 15.262], [8.1, 9.087, 23.386], [6.345, 2.688, 23.813], [6.347, 1.251, 22.288], [1.098, 3.838, 23.38], [8.096, 2.367, 21.999], [2.92, 6.061, 20.067], [2.849, 6.505, 22.282], [8.131, 4.96, 19.63], [4.607, 10.344, 21.8], [1.558, 8.606, 18.626], [2.849, 7.941, 23.808], [4.604, 5.095, 21.801], [4.599, 3.838, 23.383], [2.568, 3.47, 20.332], [1.107, 6.114, 18.216], [0.976, 10.242, 19.692], [8.099, 7.618, 21.996], [3.268, 4.477, 17.83], [6.802, 9.017, 19.383], [8.097, 5.091, 21.802], [3.03, 7.117, 18.274], [10.154, 7.471, 18.352], [1.217, 9.74, 16.479], [4.601, 7.619, 21.994], [9.846, 1.252, 22.285], [5.235, 10.093, 14.946], [1.022, 3.371, 18.025], [5.855, 3.378, 16.558], [6.402, 0.973, 20.175], [8.098, 10.342, 21.803], [6.364, 2.401, 18.196], [6.348, 5.128, 23.76], [0.874, 4.889, 15.718], [10.443, 8.249, 16.545], [6.142, 5.972, 15.099], [1.097, 10.344, 21.798], [9.749, 2.367, 18.159], [9.851, 7.94, 23.809], [4.65, 0.046, 19.548], [4.602, 9.088, 23.383], [1.096, 2.367, 21.991], [1.107, 4.686, 19.73], [3.244, 9.504, 16.613], [4.536, 2.266, 19.011], [9.771, 3.708, 19.831], [6.35, 6.502, 22.286], [4.599, 2.369, 21.993], [9.848, 6.503, 22.284], [6.349, 10.378, 23.761], [2.85, 10.381, 23.751], [6.382, 3.866, 19.68], [2.846, 2.691, 23.806], [4.404, 8.484, 19.087], [4.242, 4.193, 19.745], [2.79, 0.513, 20.062], [9.849, 2.69, 23.81], [9.805, 6.255, 20.098], [0.59, 0.554, 17.869], [8.206, 3.769, 17.89], [7.823, 3.939, 15.518], [10.127, 0.81, 10.485], [5.815, 8.358, 16.917], [9.897, 1.083, 20.112], [1.758, 3.396, 12.14], [8.338, 4.669, 13.516], [7.852, 0.596, 11.786], [2.075, 3.874, 16.443], [5.114, 6.057, 18.212], [6.903, 2.428, 13.28], [5.621, 7.891, 13.645], [4.856, 1.774, 14.092], [10.418, 5.598, 13.62], [6.329, 7.481, 18.523], [9.642, 2.376, 16.07], [8.057, 1.125, 18.142], [3.375, 6.699, 16.382], [6.579, 6.514, 20.159]]}, "structure_after_r2SCAN": {"cell_angstrom": [10.5, 10.5, 29.0], "elements": "Si Si Si O O O O O Si O O O O O O O O O Si O Si O O O Si O O O O O Si O Si O O Si Si O Si Si Si O O O Si O O O Si O O Si O Si Si O O O O O O O O Si O O O Si Si O Si Si Hf O O Hf Hf O Hf O O O O O O Hf O Hf O Hf Hf O O Hf Hf O O O O Hf O O Hf O O O O Hf Hf Hf O Hf O O O O O Hf O O O O O Hf O Hf Hf O Hf O O O Hf O Hf O O O O O Hf O O O O O Ca O O O Ca O Ca W O O Ca Ca Ca W O O O O", "tags": "10100011001001011011010010101011010110001111011001101101000110010101100012212221222112122222121212221112112111221111212111212122111122222121112111111111111111111111", "positions_angstrom": [[5.342, 9.561, 10.661], [5.356, 6.507, 5.806], [5.518, 1.661, 9.134], [4.18, 5.397, 5.645], [1.628, 4.806, 5.574], [1.114, 8.47, 7.74], [4.925, 2.586, 10.322], [6.273, 4.508, 11.631], [8.049, 5.33, 6.018], [6.78, 2.412, 8.471], [3.803, 10.046, 10.86], [6.089, 2.103, 5.954], [2.906, 4.525, 7.869], [-0.366, 2.069, 13.276], [0.042, 10.028, 5.942], [8.348, 3.03, 11.218], [6.151, 9.457, 12.037], [6.75, 5.894, 5.213], [3.192, 5.554, 9.092], [4.756, -0.036, 17.328], [1.043, 8.726, 6.148], [5.433, 8.236, 9.713], [2.514, 9.02, 5.589], [9.442, 9.755, 8.274], [0.573, 1.627, 9.475], [4.476, 9.098, 7.492], [3.929, 7.037, 12.157], [7.927, 3.803, 6.526], [1.477, 10.376, 12.216], [8.487, 1.21, 6.723], [9.55, 3.975, 10.567], [2.059, 1.36, 10.086], [0.017, 8.71, 8.898], [10.322, 4.677, 11.737], [3.513, 2.834, 5.932], [2.712, 0.598, 11.418], [7.433, 3.698, 12.432], [0.571, 7.324, 5.488], [4.574, 1.642, 6.306], [4.758, 7.742, 8.326], [-0.366, 1.44, 14.704], [0.166, 3.146, 9.737], [6.097, 0.323, 9.867], [7.372, 6.381, 17.739], [0.358, 5.767, 5.927], [3.25, 1.651, 12.489], [0.782, 9.056, 10.243], [5.62, 6.753, 7.389], [9.351, 6.058, 8.452], [2.238, 5.674, 10.396], [8.846, 4.947, 9.491], [4.083, 9.208, 5.912], [4.666, 5.102, 9.642], [2.892, 5.867, 11.946], [9.804, 0.37, 7.146], [9.654, 7.396, 9.26], [4.896, 7.964, 5.187], [0.142, 5.61, 7.547], [4.504, 1.344, 7.91], [9.366, 9.46, 12.196], [3.695, 4.346, 11.961], [0.369, 1.413, 7.85], [4.37, 0.25, 5.488], [4.907, 4.115, 10.892], [9.456, 5.36, 5.191], [1.784, 5.678, 13.075], [3.315, 7.041, 8.493], [0.126, 9.974, 11.419], [4.3, 9.386, 16.164], [8.207, 6.273, 7.338], [3.06, 4.377, 6.246], [7.349, 2.369, 6.935], [4.144, 4.935, 15.864], [9.166, 4.702, 23.45], [5.669, 7.509, 23.506], [7.5, 10.034, 19.426], [0.419, 8.66, 23.075], [9.168, 9.952, 23.451], [7.416, 3.41, 23.079], [-0.226, -0.174, 14.815], [0.418, 7.19, 21.684], [0.416, 4.666, 21.492], [2.166, 4.703, 23.446], [9.011, 8.665, 19.169], [1.098, 1.879, 15.496], [2.168, 0.827, 21.976], [2.798, 3.698, 14.926], [7.42, 8.659, 23.079], [5.664, 2.26, 23.506], [5.667, 0.823, 21.981], [0.417, 3.41, 23.074], [7.415, 1.939, 21.693], [2.249, 5.661, 19.784], [2.168, 6.076, 21.976], [7.468, 4.534, 19.329], [3.926, 9.916, 21.493], [0.912, 8.237, 18.289], [2.168, 7.513, 23.501], [3.923, 4.667, 21.494], [3.918, 3.41, 23.076], [1.88, 3.074, 19.997], [0.461, 5.735, 17.909], [0.306, 9.853, 19.378], [7.418, 7.189, 21.69], [2.629, 4.12, 17.516], [6.168, 8.606, 19.081], [7.417, 4.663, 21.496], [2.391, 6.722, 17.999], [9.499, 7.082, 18.008], [0.633, 9.33, 16.209], [3.92, 7.191, 21.688], [9.165, 0.824, 21.979], [4.811, 9.778, 14.719], [0.325, 3.053, 17.7], [5.216, 2.974, 16.175], [5.727, 0.569, 19.88], [7.417, 9.914, 21.496], [5.702, 2.015, 17.837], [5.667, 4.7, 23.453], [0.214, 4.572, 15.337], [9.835, 7.823, 16.203], [5.622, 5.62, 14.937], [0.416, 9.916, 21.492], [9.101, 1.966, 17.844], [9.171, 7.512, 23.502], [3.974, -0.33, 19.244], [3.921, 8.66, 23.077], [0.415, 1.939, 21.685], [0.42, 4.301, 19.422], [2.671, 9.231, 16.296], [3.87, 1.882, 18.674], [9.1, 3.295, 19.548], [5.669, 6.074, 21.98], [3.918, 1.941, 21.687], [9.167, 6.075, 21.978], [5.668, 9.95, 23.455], [2.169, 9.953, 23.445], [5.709, 3.464, 19.355], [2.166, 2.262, 23.5], [3.744, 8.117, 18.793], [3.567, 3.778, 19.429], [2.117, 0.126, 19.776], [9.168, 2.262, 23.504], [9.137, 5.852, 19.774], [-0.026, 0.189, 17.574], [7.554, 3.388, 17.593], [7.312, 3.812, 15.271], [10.08, 0.771, 10.481], [5.184, 7.998, 16.639], [9.226, 0.675, 19.815], [1.534, 3.338, 12.596], [8.158, 4.713, 13.444], [7.925, 0.614, 11.773], [1.385, 3.566, 16.132], [4.466, 5.673, 17.9], [6.796, 2.433, 13.269], [5.432, 7.764, 13.451], [4.818, 1.482, 13.962], [10.106, 5.991, 13.394], [5.697, 7.082, 18.208], [9.017, 1.994, 15.786], [7.403, 0.744, 17.841], [2.742, 6.381, 16.114], [5.913, 6.119, 19.848]]}, "run_times": ["melt and quench of 2 cells with the learned potential PET-MAD, 64 runs (164 atoms): 2,000 to 4,723 s each on 4 vCPUs (AMD EPYC, Intel Xeon).", "r²SCAN relaxation, 128 runs (164 atoms): 108 to 701 s each on 16 vCPUs (AMD EPYC, Intel Xeon).", "HSE06 single point, 4 runs (164 atoms): 412 to 460 s each on 16 vCPUs (AMD EPYC)."]}